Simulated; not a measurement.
{"formula": "Pb5Zr4TiO15", "space_group": "P1", "property": "elastic stiffness", "method": {"name": "r²SCAN, from the stresses under small strains with the atoms relaxed, at 0 K", "program": "dft", "known_error": "In our tests of r²SCAN on semiconductors and insulators without moments, the bulk modulus was typically 6% from the measured one (167 crystals), and the shear modulus 4%, mostly too high (57)."}, "notes": ["The values leave out spin–orbit coupling.", "The remaining notes are on the crystal's structure and ground state.", "In a wide-gap oxide of Ti, V, Nb, Ta, Mo or W, the gap in r²SCAN is typically 0 to 15% below the measured edge of absorption, by our tests."], "caution": "Some of these results are doubtful; see the notes after them.", "structure": {"cell": {"a": 5.825, "b": 5.89, "c": 24.029, "alpha": 83.4, "beta": 90.34, "gamma": 59.96}, "sites": [["Pb", "1a", 0, 0, 0], ["Pb", "1a", 0.0568, 0.8181, 0.2904], ["Pb", "1a", 0.1704, 0.603, 0.5921], ["Pb", "1a", 0.2829, 0.4014, 0.898], ["Pb", "1a", 0.3825, 0.2033, 0.1925], ["Pb", "1a", 0.4654, 0.0055, 0.4911], ["Pb", "1a", 0.5763, 0.8034, 0.795], ["Pb", "1a", 0.6695, 0.6128, 0.0954], ["Pb", "1a", 0.7619, 0.404, 0.3856], ["Pb", "1a", 0.8738, 0.2029, 0.6939], ["Zr", "1a", 0.0475, 0.8492, 0.1472], ["Zr", "1a", 0.146, 0.6434, 0.4446], ["Zr", "1a", 0.252, 0.4439, 0.7493], ["Zr", "1a", 0.4387, 0.0493, 0.3431], ["Zr", "1a", 0.5507, 0.8425, 0.6476], ["Zr", "1a", 0.6589, 0.6446, 0.9517], ["Zr", "1a", 0.8461, 0.2439, 0.5459], ["Zr", "1a", 0.9531, 0.0431, 0.8506], ["Ti", "1a", 0.3514, 0.2534, 0.0488], ["Ti", "1a", 0.7457, 0.4535, 0.2441], ["O", "1a", 0.0075, 0.3999, 0.0098], ["O", "1a", 0.0494, 0.4025, 0.5046], ["O", "1a", 0.0565, 0.9001, 0.5018], ["O", "1a", 0.0794, 0.7062, 0.805], ["O", "1a", 0.1003, 0.2053, 0.2906], ["O", "1a", 0.1144, 0.1938, 0.7932], ["O", "1a", 0.1838, 0.0029, 0.6066], ["O", "1a", 0.2332, 0.0059, 0.1021], ["O", "1a", 0.236, 0.4917, 0.1025], ["O", "1a", 0.2819, 0.2985, 0.4009], ["O", "1a", 0.3147, 0.7889, 0.3877], ["O", "1a", 0.3374, 0.7839, 0.8954], ["O", "1a", 0.4074, 0.5973, 0.2025], ["O", "1a", 0.4556, 0.6014, 0.708], ["O", "1a", 0.4641, 0.0968, 0.7056], ["O", "1a", 0.4781, 0.9216, 0.0047], ["O", "1a", 0.5013, 0.4023, 0.0004], ["O", "1a", 0.5312, 0.3875, 0.4886], ["O", "1a", 0.5855, 0.2047, 0.8101], ["O", "1a", 0.6295, 0.2122, 0.2991], ["O", "1a", 0.6346, 0.6964, 0.2961], ["O", "1a", 0.6763, 0.5018, 0.603], ["O", "1a", 0.712, 0.9907, 0.5895], ["O", "1a", 0.707, 1.0014, 0.0952], ["O", "1a", 0.7881, 0.8005, 0.3994], ["O", "1a", 0.8536, 0.7967, 0.9083], ["O", "1a", 0.8512, 0.2954, 0.9095], ["O", "1a", 0.8807, 0.1157, 0.2015], ["O", "1a", 0.9049, 0.5947, 0.1955], ["O", "1a", 0.9396, 0.5856, 0.6906]], "relaxed_in": "r²SCAN", "starting_structure": "a calculated one from the Materials Project"}, "values": {"bulk_modulus_GPa": null, "shear_modulus_GPa": null, "young_modulus_GPa": null, "poisson_ratio": null, "elastically_stable": null, "elastic_constants_GPa": null, "density_g_per_cm3": 7.93}, "ground_state": {"method": "r²SCAN", "program": "dft", "energy_above_hull_meV_per_atom": 35, "magnetic_order": "none"}, "notes_on_the_results": {"notes": ["A strain of about 1% moves atoms by up to 0.35 Å, too far for the stresses to be taken as linear in it, so there are no reliable elastic constants. The crystal is very soft along that motion, or unstable. Atoms of the site O4, counting that element's sites in the structure's order, move furthest, one of them roughly along [2−21], under the strain ε₄ = +1.5% (x along a and y in the plane of a and b).", "A linear fit to the stresses all the same gives, in GPa, C₁₁ = 193, C₁₂ = 52.6, C₁₃ = 62.3, C₂₂ = 140, C₂₃ = 45.3, C₃₃ = 204, C₄₄ = 18.7, C₅₅ = 41.1, C₆₆ = 40.6, C₁₄ = 25.6, C₁₅ = 10.2, C₁₆ = −10.9, C₂₄ = 0.3, C₂₅ = −4.8, C₂₆ = 0.1, C₃₄ = 25.5, C₃₅ = −1.3, C₃₆ = 0.6, C₄₅ = 5.3, C₄₆ = −10.5, C₅₆ = 27.7 (atoms relaxed under strains of about 1%, x along a and y in the plane of a and b). Hill's mean of those gives a bulk modulus of 83.0 GPa and a shear modulus of 28.1 GPa. These numbers may be far off, and don't count as results."]}, "run_times": {"this_property": ["r²SCAN relaxation in a fixed cell for the elastic constants, 12 runs (50 atoms, 30 k-points): from 2.7 min to 10 min (both of those: 12 steps) on 16 vCPUs, summing to 65 min."]}}